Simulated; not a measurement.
{"formula": "CdAlAsSe", "space_group": "R3m", "property": "point defect", "of": {"defect": "C on As's site"}, "method": {"name": "HSE06 supercell at one k-point, with the atoms held where r²SCAN+rVV10 left them after a search in PBEsol, and corrected for its size", "program": "VASP 6.6.1, with our DFT code for the band gap and the permittivities, and pydefect 0.10.1 for the correction", "known_error": "Only two deep acceptors' levels were checked, which were 0.06 and 0.13 eV deeper than measured."}, "notes": ["Charges from +1 to −1 were calculated, in a supercell of 48 atoms whose images lie 11.0 Å apart. There, at one mean-value k-point, away from Γ, VASP relaxed six defect structures with PBEsol, and then, with r²SCAN+rVV10, the best at each charge that the defect held. A relaxation stops, often at its first step in the second functional, once it is predicted to gain under 4 meV more in the first or 8 meV in the second, and that gain is counted. One that runs out of steps may have up to 50 meV left. The size correction (after Kumagai and Oba) uses a static permittivity of 10.0 to 10.5 by axis.", "Only the nearest neighbours are listed, so longer bonds may be left out.", "A shallow level's depth isn't the hybrid's own, since the model takes its mass and permittivity from the study in r²SCAN.", "The remaining notes are on the crystal's structure and ground state.", "The gap in r²SCAN+rVV10 is typically 20 to 30% too narrow, by our tests."], "caution": "Some of these results are doubtful; see the notes after them.", "structure": {"cell": {"a": 4.104, "c": 20.663}, "sites": [["Cd", "3a", 0, 0, 0], ["Al", "3a", 0, 0, 0.4935], ["As", "3a", 0, 0, 0.1254], ["Se", "3a", 0, 0, 0.6105]], "relaxed_in": "r²SCAN+rVV10", "starting_structure": "a calculated one, made by putting other elements into a structure from the Materials Project or the Crystallography Open Database and relaxing it with the learned potential PET-OMat"}, "values": {"host_band_gap_eV": 2.01, "stable_charges": [0, -1], "transition_levels": [{"charges": "0/-1", "above_valence_band_eV": 0.07, "below_conduction_band_eV": 1.93, "kind": "shallow acceptor"}]}, "ground_state": {"method": "r²SCAN+rVV10", "program": "our DFT code", "energy_above_hull_meV_per_atom": 11, "magnetic_order": "none"}, "notes_on_the_results": {"notes": ["VASP then ran HSE06 on two of the defect's structures and on the perfect cell, with the atoms held. Those are the states that were stable in r²SCAN or might become so, and the hybrid hasn't tested any other charge. The valence-band top is the perfect cell's highest level, moved by r²SCAN's step from its k-point to the true top, and the gap of 2.0 eV is HSE06's by our DFT code.", "As the Fermi level rises through the gap, the defect's charge goes from 0 to −1. (0/−1) is shallow: no deeper state of its hole was found, and a hydrogen-like model with a calculated band mass of 0.54 free-electron masses binds it by roughly 0.071 eV. No positive state was found to be stable in the gap.", "Counting from the valence-band top, the study from r²SCAN+rVV10's energies, in the same gap, has (0/−1) shallow, about 0.071 eV from the valence-band top by a hydrogen-like model.", "At a charge of −1, it has 3 Al at 2.01 Å and 1 Cd at 2.24 Å, where As had 3 Al at 2.48 Å and 1 Cd at 2.59 Å.", "In HSE06 some of the charge is in a band at a charge of 0, so that state is left out.", "These further numbers aren't settled. A state at a charge of 0 isn't counted, since some of the charge is in a band. If it is counted, then by HSE06's own states, at 0 and −1, (0/−1) lies 0.16 eV above the valence-band top. The energy of so spread a hole depends on the cell. At its one k-point, the perfect crystal's highest filled level lies 0.19 eV below the valence-band top, and the hole gains up to 0.11 eV by exchange with itself."]}, "run_times": {"this_property": ["Our DFT code, r²SCAN single point, 2 runs (4 atoms): 6 s (108 k-points) and 7 s (400 k-points) on 4 vCPUs (Intel Xeon 6975P-C).", "Our DFT code, r²SCAN single point with band energies, 3 runs (4 atoms): from 4 s (108 k-points, bands at 3 k-points) to 10 s (108 k-points, bands at 68 k-points) on 4 vCPUs, summing to 21 s.", "Our DFT code, HSE06 single point (4 atoms, 108 k-points): 13 s on 16 vCPUs (AMD EPYC).", "Our DFT code, r²SCAN DFPT Γ-point phonons, permittivity and Born charges with their ground state (4 atoms, 196 k-points, 9×9×9 k-mesh for the density and further k-points of its own for the field's response): 78 s on 4 vCPUs (AMD EPYC).", "pydefect, finite-size charge corrections, 6 runs: 2 to 3 s each on 4 vCPUs, summing to 16 s.", "Its runs, timed or not, include those on the perfect crystal, and the semilocal search for the defect's structures."]}}